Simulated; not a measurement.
{"title": "Diffusion of Mn through Ni₂Si, by Ni vacancies", "series": ["Guests in Ni₂Si, on the Ni site", "Mn in silicides, on a metal's site"], "method": "Plane-wave PAW DFT in our DFT code, in a neutral periodic cell of the ideal crystal, of fixed size, at 0 K, with no zero-point energy or spin–orbit coupling. The learned potential PET-OMat-S 1.0 proposed starting structures, and gives none of the values. r²SCAN relaxed them with quicker settings: a 2×2×2 k-mesh, a smearing of 0.2 eV, coarser grids, larger cores for a host's late metals, and plane waves that fade out around 390 eV. r²SCAN's energies are single points at those structures, on a 7×7×6 mesh (interpolated from a coarser one) with that cutoff at 510 eV and a search for lower electronic and magnetic states, and are extrapolated from a smearing of 0.1 eV to none. PBEsol, RPBE and optB86b-vdW gave single points on the coarse mesh, with spin only where r²SCAN has moments and with those structures stretched to each one's own lattice, and take r²SCAN's correction for the mesh.", "search": "The potential found 45 forms and tried 136 paths between them. r²SCAN then made 40 relaxations, screened the saddles that could matter by single points, and made 21 climbing-image elastic bands, from bent starts. No saddle's vibrations were calculated. The search allows one vacancy, within 4.6 Å of the guest, and at most one host atom on a wrong site, so it leaves out clusters of vacancies. This is diffusion through the perfect lattice, while in a real film grain boundaries are often much faster.", "definitions": "The migration barrier is the highest saddle of the lowest path found on which the guest can travel without end, over the defect's lowest form. The pair has to travel as a whole, so the vacancy must also get round the guest, or leave it and come back. A binding energy is positive where the two attract. The activation energies are the highest saddle over the lone guest on its site, with and without the cost of making the vacancy, and hold at low temperature while few guests are paired. But where a vacancy costs less than the binding energy, most guests on these sites are paired in equilibrium, so the one with equilibrium vacancies counts from the pair, and equals the migration barrier. Clusters aren't allowed for. A guest that prefers another sort of site has to pay that difference too. A removed host atom goes to a reservoir at either of two limits. Each is where the host meets that pure element (face-centred cubic Ni; diamond-cubic Si) or, if that comes first, where the other element's vacancies cost nothing. Each method has its own limits, which are named as in r²SCAN. These are outer bounds, which ignore antisites, the host's other compounds and any that the guest would form. A relaxation volume is by how much the defect would swell the crystal at a fixed shape (which the bulk modulus also assumes), and directions are on the conventional cell's three axes.", "known_errors": "Against measurements, the main method's activation energies with equilibrium vacancies, taken at a pure element's chemical potential or midway between the two and not at these records' narrower limits, were 51% off on average (2.25 eV, and at worst 101% too high, for Mo in MoSi₂) for 10 cases in TiC, ZrC, NbC, NiAl, MoSi₂, TiSi₂, CoSi₂ and TiN, and 9 were too high. That misses our mark for the values. The other functionals erred alike. The cell's size and the search's limits explain a part. The rest, which wasn't tested, is probably that real samples are off stoichiometry, and diffuse by clusters of defects or along boundaries. So diffusion in a real film may be many decades faster. The barrier wasn't checked apart from the other terms. In tests, a final mesh 1.6 times as dense moved 9 barriers by 0.01 eV on average (0.4% of their size, and 0.03 eV at most), and 21 vacancies' formation energies by 0.03 eV on average (1.4% of their size, and 0.13 eV at most). Cells of twice the size moved 14 barriers by 0.09 eV on average (3.0% of their size, and 0.39 eV at most), and 12 vacancies' formation energies by 0.07 eV on average (2.3% of their size, and 0.29 eV at most). VASP in our DFT code's place moved 7 barriers by 0.01 eV on average (0.3% of their size, and 0.02 eV at most), and 4 vacancies' formation energies by 0.01 eV on average (0.3% of their size, and 0.02 eV at most). The search can miss a lower path or form. Of 53 routes that a test searched again, twice as hard and with other potentials, 4 ended with a saddle or a resting form over 0.1 eV lower, and 2 with one that much higher, by up to 23% of the barrier. Binding energies are less sure in proportion. The denser mesh moved 7 of them by 0.03 eV on average (9% of their size, and 0.06 eV at most), and the larger cells moved 10 by 0.04 eV (10%, and 0.14 eV at most).", "host": {"name": "Ni₂Si", "structure": "Co₂Si type", "space_group": "Pnma (62)", "r²SCAN lattice constants, Å": [4.93, 3.698, 7.01], "r²SCAN bulk modulus, GPa": 219, "supercell": "96 sites, at least 10.19 Å from their images", "formation energy, eV per atom": {"r²SCAN": -0.53, "PBEsol": -0.62, "RPBE": -0.51, "optB86b-vdW": -0.54}, "r²SCAN mean Bader charges, e": {"Ni": -0.28, "Si": 0.56}, "r²SCAN chemical potentials, in eV from the pure elements'": {"Ni-rich": {"Ni": 0.0, "Si": -1.58}, "Si-rich": {"Ni": -0.79, "Si": 0.0}}}, "values": {"migration barrier, eV": {"r²SCAN": 1.49, "PBEsol": 1.43, "RPBE": 1.3, "optB86b-vdW": 1.38}, "vacancy's formation energy, eV": {"against pure Ni": {"r²SCAN": 1.15, "PBEsol": 1.26, "RPBE": 1.13, "optB86b-vdW": 1.16}, "Ni-rich": {"r²SCAN": 1.15, "PBEsol": 1.26, "RPBE": 1.13, "optB86b-vdW": 1.16}, "Si-rich": {"r²SCAN": 0.36, "PBEsol": 0.32, "RPBE": 0.36, "optB86b-vdW": 0.36}}, "activation energy with equilibrium vacancies, eV": {"Ni-rich": {"r²SCAN": 2.49, "PBEsol": 2.49, "RPBE": 2.28, "optB86b-vdW": 2.38}, "Si-rich": {"r²SCAN": 1.7, "PBEsol": 1.56, "RPBE": 1.51, "optB86b-vdW": 1.57}}, "binding energy of the lowest pair, eV": {"r²SCAN": 0.15, "PBEsol": 0.19, "RPBE": 0.16, "optB86b-vdW": 0.17}, "activation energy at a fixed concentration of vacancies, eV": {"r²SCAN": 1.34, "PBEsol": 1.24, "RPBE": 1.15, "optB86b-vdW": 1.21}, "the path's highest hop that moves the guest": {"in which": "the guest moves 2.75 Å", "its top over the lowest pair, eV": {"r²SCAN": 1.49, "PBEsol": 1.83, "RPBE": 1.43, "optB86b-vdW": 1.65}}, "directions": "That barrier is for travel along [0 1 0] or any equivalent. A vacancy that goes further than 4.6 Å from the guest wasn't tried, and might open more directions at that barrier.", "migration barrier within the (1 0 0) plane or any equivalent (an upper bound), eV": {"r²SCAN": 1.55, "PBEsol": 1.63, "RPBE": 1.38, "optB86b-vdW": 1.57}, "migration barrier in all three dimensions (an upper bound), eV": {"r²SCAN": 1.7, "PBEsol": 1.83, "RPBE": 1.46, "optB86b-vdW": 1.65}, "agreement": "r²SCAN, PBEsol, RPBE and optB86b-vdW put the migration barrier from 1.30 to 1.49 eV, a spread of 13% of r²SCAN's value."}, "rates": {"about": "Each is log₁₀ of a rate in s⁻¹, as ν exp(−E/kT) with that functional's energy. ν is 3.2 THz, the frequency in a sine-shaped well of the limiting hop's r²SCAN height, length and mass. That leaves out the entropy and the number of equivalent hops, which can add two or more decades, and an error of 0.1 eV is 0.75 decades at 400 °C.", "one pair's passages over the highest saddle": {"100 °C": {"r²SCAN": -7.6, "PBEsol": -6.8, "RPBE": -5.1, "optB86b-vdW": -6.2}, "400 °C": {"r²SCAN": 1.4, "PBEsol": 1.8, "RPBE": 2.8, "optB86b-vdW": 2.1}, "800 °C": {"r²SCAN": 5.5, "PBEsol": 5.8, "RPBE": 6.4, "optB86b-vdW": 6.0}}}, "the lowest form, in r²SCAN": {"form": "The guest is on a site of Ni, 0.07 Å from its centre. Empty site: Ni (4.1 Å from the guest).", "guest's nearest atoms' distances, Å": {"Si": [2.47, 2.53, 2.54, 2.57, 2.64], "Ni": [2.54, 2.54, 2.56, 2.57, 2.58, 2.61, 2.64, 2.7]}, "guest's Bader charge, e": 0.71, "guest's Bader volume, Å³": 9.9, "guest's moment, μB": 3.32, "relaxation volume, Å³": -0.9, "atoms around the guest (x y z from it, Å)": "Si -1.33 1.98 -0.67; Si 0.93 0.06 -2.36; Ni 1.52 -1.76 -1.04; Ni 0.66 0.06 2.46; Si 1.24 -1.83 1.26; Ni 2.49 0.06 0.61; Si -1.65 -1.83 -0.71; Ni -2.50 0.07 0.57; Ni 1.43 1.88 -1.02; Ni -1.09 -1.78 1.56; Ni -1.86 0.11 -1.87; Si 1.27 1.94 1.28; Ni -1.03 1.91 1.61; Si -1.62 0.06 2.83; Ni -0.42 -1.76 -2.79; Ni -0.41 1.91 -2.87"}, "the highest saddle, in r²SCAN": {"on a hop in which": "the guest moves 2.75 Å", "guest's nearest atoms' distances, Å": {"Si": [2.28, 2.28, 2.89, 2.9], "Ni": [2.43, 2.43, 2.77, 2.78, 2.93, 2.93]}, "guest's Bader charge, e": 0.56, "guest's Bader volume, Å³": 11.7, "guest's moment, μB": 3.41, "relaxation volume, Å³": 3.4, "atoms around the guest (x y z from it, Å)": "Si -1.81 1.08 0.87; Si 1.81 -1.08 -0.88; Ni -0.25 -1.05 2.18; Ni 0.25 1.05 -2.18; Ni 2.22 -0.86 1.43; Ni -2.22 0.86 -1.43; Si 0.97 0.88 2.58; Si -0.97 -0.88 -2.58; Ni 0.89 -2.76 0.40; Ni -0.89 2.77 -0.40; Si -1.35 -2.70 0.80; Si 1.35 2.70 -0.81; Ni -2.68 -0.95 1.42; Ni 2.68 0.95 -1.42; Ni -0.24 2.76 2.06; Ni 0.24 -2.76 -2.06"}, "path": {"about": "Energies here are r²SCAN's with the quicker settings, over form A, which is the lowest with the final ones. These hops can be repeated without end, and each round advances the guest by 1.85 Å along [0 1 0] on average.", "forms": {"A": {"energy, eV": 0.0, "form": "The guest is on a site of Ni, 0.07 Å from its centre. Empty site: Ni (4.1 Å from the guest)."}, "B": {"energy, eV": 0.42, "form": "The guest is on a site of Ni, 0.07 Å from its centre. Empty site: Ni (3.6 Å from the guest)."}, "C": {"energy, eV": 0.61, "form": "The guest is on a site of Ni, 0.09 Å from its centre. Empty site: Ni (2.7 Å from the guest)."}}, "hops": [{"from": "B", "to": "C", "in which": "an atom of Ni moves 2.54 Å", "top, eV": 1.49}, {"from": "C", "to": "C", "in which": "the guest moves 2.75 Å", "top, eV": 1.51}, {"from": "C", "to": "B", "in which": "an atom of Ni moves 2.54 Å", "top, eV": 1.49}]}, "run_times": ["r²SCAN relaxation of the perfect supercell, in our DFT code (96 atoms): 31 s on 16 vCPUs (AMD EPYC).", "r²SCAN single points at the full cutoff, on the fine mesh with a search for lower electronic states, and on the coarse mesh, in our DFT code, 15 runs (95 to 96 atoms): 25 to 35 s each on one H100.", "single points in PBEsol, RPBE, optB86b-vdW, in our DFT code, 4 runs (95 to 96 atoms): 11 to 205 s each on one H100.", "relaxations of a reference crystal or molecule in each functional, in our DFT code, 8 runs (1 to 12 atoms): 6 to 52 s each on 8 vCPUs (AMD EPYC).", "a search for forms and paths with the learned potential PET-OMat-S 1.0, which only proposes structures (95 atoms): 578 s on 8 vCPUs (AMD EPYC).", "a stretch of the search for the lowest path, which is many r²SCAN relaxations and elastic bands, in our DFT code (95 atoms): 636 s on one H100.", "a search for single sites' forms with the learned potential PET-OMat-S 1.0, which only proposes structures, 2 runs (95 to 96 atoms): 71 to 501 s each on 4 vCPUs (AMD EPYC, Intel Xeon).", "r²SCAN relaxations of one site, in our DFT code, 2 runs (95 to 96 atoms): 171 to 283 s each on 8 vCPUs (AMD EPYC, AMD EPYC 9755)."]}